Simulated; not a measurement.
{"formula": "Ca2MgMnSe4", "space_group": "P2/m", "property": "electric field gradients and quadrupole couplings", "method": {"name": "r²SCAN", "program": "dft", "known_error": "In our tests on 74 crystals, none a known magnet or with a U, 83 quadrupole couplings lay typically 10% from the measured ones, but small ones can be far off, and in four salts with nearly degenerate d orbitals Fe's Mössbauer splittings were mostly 1.6 to 3 times too large."}, "notes": ["The gradients are for atoms at rest. Vzz is the tensor's principal value of largest size. A coupling is the size of eQVzz/h, for the isotope's tabulated quadrupole moment Q (Stone, IAEA, INDC(NDS)-0833, 2021). A site's number counts its element's sites in the structure's order.", "The gradients are those of the magnetic state, whose order, uneven filling of the orbitals or slight distortion can give a site a gradient or an asymmetry that the structure's symmetry forbids. Where it makes a site's atoms differ, the largest is given. An NQR line leaves out the hyperfine field of that order, which would split it.", "The remaining notes are on the crystal's structure and ground state.", "r²SCAN can choose the wrong magnetic order, or give one to a crystal that really has none."], "caution": "Some of these results are doubtful; see the notes after them.", "values": {"sites": {"Ca1": {"Vzz_1e21_V_per_m2": -0.27, "asymmetry": 0.11, "isotope": "43Ca", "quadrupole_coupling_size_MHz": 0.264, "highest_NQR_line_MHz": 0.056}, "Ca2": {"Vzz_1e21_V_per_m2": -0.25, "asymmetry": 0.2, "isotope": "43Ca", "quadrupole_coupling_size_MHz": 0.249, "highest_NQR_line_MHz": 0.053}, "Mg": {"Vzz_1e21_V_per_m2": 0.152, "asymmetry": 0.1, "isotope": "25Mg", "quadrupole_coupling_size_MHz": 0.733, "highest_NQR_line_MHz": 0.22}, "Mn": {"Vzz_1e21_V_per_m2": 0.43, "asymmetry": 0.17, "Vzz_axis": "at 61° to its shortest bond (to Se)", "isotope": "55Mn", "quadrupole_coupling_size_MHz": 3.45, "highest_NQR_line_MHz": 1.03}, "Se1": {"Vzz_1e21_V_per_m2": 1.88, "asymmetry": 0.9}, "Se2": {"Vzz_1e21_V_per_m2": -2.13, "asymmetry": 0.48}}}, "structure": {"cell": {"a": 6.968, "b": 4.032, "c": 6.986, "beta": 109.55}, "sites": [["Ca", "1a", 0, 0, 0], ["Ca", "1f", 0, 0.5, 0.5], ["Mg", "1e", 0.5, 0.5, 0], ["Mn", "1g", 0.5, 0, 0.5], ["Se", "2m", 0.2706, 0, 0.7565], ["Se", "2n", 0.2716, 0.5, 0.2579]], "relaxed_in": "r²SCAN", "starting_structure": "a calculated one from the Alexandria database"}, "ground_state": {"method": "r²SCAN", "program": "dft", "energy_above_hull_meV_per_atom": 43, "magnetic_order": "antiferromagnetic"}, "notes_on_the_results": {"notes": ["By Löwdin's projections, Mn's d orbitals hold 5.32 electrons, and dxy + dx²−y² − (dxz + dyz)/2 − dz² is 0.00, with z along the axis of Vzz. These counts move charge from anions to cations, so they compare only between sites with like neighbours, and to about 0.03 electron. A positive imbalance makes Vzz more positive, but uneven p orbitals, which aren't counted, often outweigh it.", "Where the asymmetry is near 1, Vzz's sign and axis say little.", "The remaining notes are on the crystal's structure and ground state.", "Without a U, the gap in r²SCAN of a compound with moments on an open d shell can be several times too narrow."]}, "run_times": {"this_property": ["r²SCAN single point with electric field gradients (16 atoms, 120 k-points, spin-polarised): 23 s on 16 vCPUs (AMD EPYC).", "r²SCAN single point (16 atoms, 120 k-points, spin-polarised): 34 s on 16 vCPUs (AMD EPYC).", "Together these used 15 vCPU-minutes."]}}